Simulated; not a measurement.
{"formula": "RbSnH3", "space_group": "Pnma", "property": "electric field gradients and quadrupole couplings", "method": {"name": "r²SCAN", "program": "dft", "known_error": "In our tests on 74 crystals, 83 quadrupole couplings of various elements lay typically 10% from the measured ones, and within 25% four times in five, though small ones can be far off."}, "notes": ["The gradients are for atoms at rest. Vzz is the tensor's principal value of largest size. A coupling is the size of eQVzz/h, for the isotope's tabulated quadrupole moment Q (Stone, IAEA, INDC(NDS)-0833, 2021). A site's number counts its element's sites in the structure's order.", "Spin–orbit coupling is left out, which can move the gradients at and beside Sn. In our tests it moved some heavy elements' by next to nothing, and Bi's in Bi₂Se₃ by over half.", "Our tests had no ²H.", "The remaining notes are on the crystal's structure and ground state.", "The gap in r²SCAN is typically 20 to 30% too narrow, by our tests."], "structure": {"cell": {"a": 9.545, "b": 5.834, "c": 7.554}, "sites": [["Rb", "4c", 0.1819, 0.25, 0.1441], ["Sn", "4c", 0.0497, 0.25, 0.6451], ["H", "4c", 0.3662, 0.25, 0.8019], ["H", "8d", 0.0824, 0.0291, 0.8077]], "relaxed_in": "r²SCAN", "starting_structure": "a guess, made by putting other elements into a known structure and scaling its cell"}, "values": {"sites": {"Rb": {"Vzz_1e21_V_per_m2": -0.95, "asymmetry": 0.39, "Vzz_axis": "at 26° to the line to its nearest atom, an H", "isotope": "87Rb", "quadrupole_coupling_size_MHz": 3.08, "highest_NQR_line_MHz": 1.58}, "Sn": {"Vzz_1e21_V_per_m2": -24.1, "asymmetry": 0.07}, "H1": {"Vzz_1e21_V_per_m2": 0.77, "asymmetry": 0.08, "isotope": "2H", "quadrupole_coupling_size_MHz": 0.053, "highest_NQR_line_MHz": 0.041}, "H2": {"Vzz_1e21_V_per_m2": 0.72, "asymmetry": 0.07, "isotope": "2H", "quadrupole_coupling_size_MHz": 0.05, "highest_NQR_line_MHz": 0.038}}}, "ground_state": {"method": "r²SCAN", "program": "dft", "energy_above_hull_meV_per_atom": 23, "magnetic_order": "none"}, "run_times": {"this_property": ["r²SCAN single point with electric field gradients (20 atoms, 90 k-points): 24 s on 4 vCPUs (Intel Xeon)."]}}